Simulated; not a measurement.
{"formula": "CrTiNbO6", "space_group": "P4_2nm", "property": "phonon spectrum", "method": {"name": "harmonic phonons by finite displacements in r²SCAN+U", "program": "Our DFT code for the forces and phonopy 4.13 for the interpolation, with our own scripts for the force constants and sums", "known_error": "In our tests of r²SCAN, 11 of 136 crystals with a measured structure had an imaginary mode, and in 7 crystals whose lowest mode was at 20i to 73i cm⁻¹, VASP's lay within 9 cm⁻¹ of it."}, "notes": ["The force constants are from frozen waves at 8 distinct wavevectors, on a superlattice that is at least 9 Å across. One 10.5 Å across wasn't run, since it might have passed our limits on one calculation's memory, time or number of runs.", "Its magnetic state has less symmetry than its space group, as has any distortion that comes with it, which can split modes, and where it makes two kinds of one named point, the softer is listed.", "The LO–TO splitting is from Born charges and ε∞ found by perturbation theory in our DFT code with PBEsol+U, on the crystal as relaxed in PBEsol+U, with a U of 2.8 eV on Cr, so the longitudinal modes and the highest frequency are less sure than the rest.", "The zone's boundary is listed only where a wave doubles the cell.", "The dispersion's lines are in the reciprocal axes of the conventional cell, and run from Γ up to the wave that doubles the primitive cell. A point with * is interpolated, which is least sure for the lowest branches, and can make a real mode imaginary. At ζ = 0 the longitudinal modes have their shift for that direction. On a superlattice under 10 Å across, a low mode with * can be off by half or more, as one was in our test of HfVGe. The moments make some equivalent directions unlike. Each line is only one of those, and its indices don't say which.", "A negative frequency is an imaginary one.", "The remaining notes are on the crystal's structure and ground state.", "In our tests on oxides, the gap in r²SCAN with a U missed measured ones by 0.5 eV on average, and was about as often too wide as too narrow.", "r²SCAN+U can choose the wrong magnetic order, or give one to a crystal that really has none."], "caution": "Some of these results are doubtful; see the notes after them.", "structure": {"cell": {"a": 4.634, "c": 8.995}, "sites": [["Cr", "2a", 0, 0, 0], ["Ti", "2a", 0, 0, 0.3311], ["Nb", "2a", 0, 0, 0.667], ["O", "4c", 0.1943, 0.1943, 0.1685], ["O", "4c", 0.1951, 0.1951, 0.499], ["O", "4c", 0.1984, 0.1984, 0.8318]], "relaxed_in": "r²SCAN+U (U = 1 eV on Cr and 1.4 eV on Ti)", "starting_structure": "a calculated one from the Materials Project"}, "values": {"has_imaginary_modes": true, "most_imaginary_frequency_cm-1": -63, "most_imaginary_at": "M", "highest_frequency_cm-1": 826, "optical_frequencies_at_gamma_cm-1": [-57, -57, 144, 174, 178, 178, 217, 217, 218, 235, 246, 264, 264, 282, 282, 304, 309, 309, 334, 334, 350, 350, 355, 361, 362, 380, 386, 386, 394, 425, 427, 453, 454, 473, 473, 488, 488, 515, 515, 518, 523, 551, 551, 552, 607, 617, 682, 692, 730, 788, 826], "frequencies_at_zone_boundary_cm-1": {"M": [-63, -63, 96, 96, 126, 126, 170, 170, 190, 190, 244, 244, 271, 271, 274, 274, 303, 303, 315, 315, 318, 318, 323, 323, 343, 343, 348, 348, 375, 375, 386, 386, 401, 401, 473, 473, 476, 476, 483, 483, 500, 500, 511, 511, 544, 544, 561, 561, 696, 696, 748, 748, 794, 794], "A": [-38, -38, 94, 94, 146, 146, 192, 196, 226, 226, 248, 248, 252, 255, 259, 259, 270, 270, 273, 274, 298, 299, 320, 321, 355, 355, 379, 379, 380, 381, 415, 420, 424, 424, 459, 470, 470, 470, 482, 483, 503, 503, 508, 511, 526, 526, 566, 566, 689, 696, 751, 755, 786, 794], "Z": [-33, -33, 77, 77, 124, 124, 169, 169, 171, 171, 211, 211, 260, 260, 266, 266, 298, 298, 307, 307, 313, 313, 328, 328, 350, 350, 398, 398, 409, 409, 412, 412, 452, 452, 467, 467, 471, 471, 483, 483, 515, 515, 545, 545, 552, 552, 611, 611, 674, 674, 739, 739, 811, 811], "X": [28, 29, 151, 151, 163, 163, 186, 186, 191, 191, 200, 200, 254, 254, 261, 261, 275, 275, 293, 293, 321, 321, 332, 332, 358, 358, 382, 382, 391, 391, 403, 403, 435, 435, 453, 454, 474, 474, 497, 497, 532, 532, 549, 549, 561, 561, 610, 610, 674, 674, 733, 734, 805, 805], "R": [61, 61, 135, 135, 165, 165, 180, 180, 194, 194, 224, 224, 243, 243, 266, 266, 279, 280, 300, 300, 310, 310, 322, 322, 331, 332, 383, 383, 397, 397, 418, 418, 437, 437, 469, 469, 478, 478, 495, 495, 527, 528, 550, 550, 558, 558, 610, 610, 666, 666, 751, 751, 793, 793]}, "dispersion_cm-1": {"(ζ, 0, 0)": {"ζ = 0": [-57, -56, 0, 0, 0, 144, 174, 178, 181, 217, 218, 235, 246, 261, 264, 272, 282, 298, 304, 309, 327, 334, 346, 350, 355, 361, 362, 377, 380, 386, 394, 416, 425, 427, 453, 458, 473, 473, 487, 495, 515, 518, 523, 547, 551, 552, 607, 617, 682, 692, 730, 759, 788, 826], "ζ = 1/4*": [-24, 26, 81, 114, 129, 155, 173, 178, 180, 207, 210, 226, 243, 248, 254, 265, 278, 296, 308, 312, 324, 332, 335, 337, 349, 362, 365, 373, 395, 408, 409, 413, 416, 418, 451, 454, 474, 477, 493, 494, 523, 527, 528, 541, 559, 568, 608, 612, 679, 685, 718, 763, 788, 819], "ζ = 1/2": [28, 29, 151, 151, 163, 163, 186, 186, 191, 191, 200, 200, 254, 254, 261, 261, 275, 275, 293, 293, 321, 321, 332, 332, 358, 358, 382, 382, 391, 391, 403, 403, 435, 435, 453, 454, 474, 474, 497, 497, 532, 532, 549, 549, 561, 561, 610, 610, 674, 674, 733, 734, 805, 805]}, "(ζ, ζ, 0)": {"ζ = 0": [-57, -56, 0, 0, 0, 144, 174, 178, 181, 217, 218, 235, 246, 261, 264, 272, 282, 298, 304, 309, 327, 334, 346, 350, 355, 361, 362, 377, 380, 386, 394, 416, 425, 427, 453, 458, 473, 473, 487, 495, 515, 518, 523, 547, 551, 552, 607, 617, 682, 692, 730, 759, 788, 826], "ζ = 1/4*": [-41, 28, 89, 108, 147, 164, 167, 184, 196, 205, 219, 222, 240, 258, 262, 276, 285, 296, 297, 305, 306, 324, 326, 342, 355, 362, 365, 371, 385, 392, 401, 403, 415, 424, 446, 466, 471, 477, 488, 499, 510, 519, 535, 540, 557, 559, 582, 601, 666, 704, 721, 764, 801, 810], "ζ = 1/2": [-63, -63, 96, 96, 126, 126, 170, 170, 190, 190, 244, 244, 271, 271, 274, 274, 303, 303, 315, 315, 318, 318, 323, 323, 343, 343, 348, 348, 375, 375, 386, 386, 401, 401, 473, 473, 476, 476, 483, 483, 500, 500, 511, 511, 544, 544, 561, 561, 696, 696, 748, 748, 794, 794]}, "(0, 0, ζ)": {"ζ = 0": [-57, -57, 0, 0, 0, 144, 174, 178, 178, 217, 217, 218, 246, 264, 264, 282, 282, 304, 309, 309, 334, 334, 350, 350, 352, 355, 361, 380, 386, 386, 388, 425, 427, 453, 454, 473, 473, 487, 487, 515, 515, 518, 521, 551, 551, 552, 607, 616, 668, 682, 729, 730, 791, 826], "ζ = 1/4*": [-47, -47, 45, 45, 89, 150, 156, 156, 193, 195, 213, 213, 262, 269, 269, 271, 285, 285, 314, 314, 314, 329, 329, 340, 351, 351, 384, 392, 392, 396, 407, 422, 439, 453, 453, 472, 472, 486, 486, 496, 515, 515, 536, 550, 552, 552, 608, 615, 671, 679, 733, 735, 797, 822], "ζ = 1/2": [-33, -33, 77, 77, 124, 124, 169, 169, 171, 171, 211, 211, 260, 260, 266, 266, 298, 298, 307, 307, 313, 313, 328, 328, 350, 350, 398, 398, 409, 409, 412, 412, 452, 452, 467, 467, 471, 471, 483, 483, 515, 515, 545, 545, 552, 552, 611, 611, 674, 674, 739, 739, 811, 811]}}, "density_of_states": {"bin_width_cm-1": 50, "percent_of_modes": [2, 2, 4, 8, 8, 10, 12, 8, 8, 11, 8, 5, 2, 4, 2, 4, 2], "percent_imaginary": 1.1}, "mean_frequency_cm-1": null, "zero_point_energy_meV_per_atom": null, "vibrational_entropy_J_per_K_mol_atoms": null, "isochoric_heat_capacity_J_per_K_mol_atoms": null}, "ground_state": {"method": "r²SCAN+U", "program": "our DFT code", "energy_above_hull_meV_per_atom": 7, "magnetic_order": "antiferromagnetic"}, "notes_on_the_results": {"notes": ["There are imaginary modes at 4 of the 8 wavevectors that were calculated. The lowest calculated mode is 63i cm⁻¹ at M. It has 61% of its kinetic energy on Nb and 38% on Ti, and moves the atoms mostly perpendicular to c. So the crystal would distort at 0 K, unless zero-point motion prevents it. Heat can make such a structure stable, which harmonic phonons can't show.", "The optical frequencies at Γ are without the shift of the longitudinal modes, which takes none above the highest.", "The sums over the modes don't count as values, since they need every mode to be real. With every imaginary mode, which is 1.1% of all, taken as a real one of the same size, the sums over the zone give a mean frequency of 387 cm⁻¹, a zero-point energy of 72.0 meV per atom, and at 298 K an entropy of 17.2 and a heat capacity of 18.4 J/(K·mol of atoms). The lowest gap in the spectrum runs from 617 to 659 cm⁻¹.", "The forces are those of its calculated antiferromagnetic order at 0 K."]}, "run_times": {"this_property": ["Our DFT code, r²SCAN+U single point, 245 runs (spin-polarised): from 26 s (36 atoms, 64 k-points) to 3.0 min (72 atoms, 32 k-points) on 16 vCPUs, summing to 4.3 h.", "Our DFT code, PBEsol+U single point (36 atoms, 24 k-points, spin-polarised): 24 s on 4 vCPUs (AMD EPYC).", "Our DFT code, PBEsol+U single point (36 atoms, 108 k-points, spin-polarised): 29 s on 16 vCPUs (AMD EPYC).", "Our DFT code, PBEsol+U relaxation (36 atoms, 24 k-points, spin-polarised, 6 steps): 27 s on 16 vCPUs (AMD EPYC).", "Our DFT code, PBEsol+U single point with band energies, 3 runs (36 atoms, 108 k-points, spin-polarised): from 60 s (bands at 58 k-points) to 77 s (bands at 67 k-points) on 16 vCPUs (AMD EPYC), summing to 3.3 min.", "Our DFT code, PBEsol+U DFPT permittivity and Born charges with their ground state (36 atoms, 54 k-points, further k-points of its own for the field's response, spin-polarised): 95 s on 16 vCPUs (AMD EPYC).", "phonopy, phonon spectrum and thermal properties from given force constants (18 atoms): 6 s on 4 vCPUs (AMD EPYC).", "phonopy, phonon density of states from given force constants (18 atoms): 3 s on 4 vCPUs (AMD EPYC).", "phonopy, phonon dispersion from given force constants (18 atoms): 2 s on 4 vCPUs (AMD EPYC).", "Together these used 71 vCPU-hours."]}}